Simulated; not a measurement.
{"film": "amorphous InGaZnO₄ (cooled at 3 K/ps)", "defect": "one H in an oxygen vacancy", "method": "Plane-wave PAW DFT in VASP 6.6.1, with the potentials In_d, Ga_d_GW, Zn, O and H, at 450 eV, in a periodic amorphous cell of about 72 metal atoms, made self-consistent at the one k-point (¼, ¼, ¼). Each run begins with a rough one in PBEsol, which in a charged cell gives a BRMIX warning, as it starts from neutral atoms. Every run is a single point at a structure that r²SCAN relaxed in our DFT code, in a cell that a learned potential had quenched. A defect's structure is a minimum from a search about one site. It needn't be the lowest there, nor its charge the stable one. The cell has one defect for about 100 O, and a uniform background cancels any charge. Its O are matched to the perfect film's by the least movement, which also names any vacant site, and a distance from the defect is from the nearest of that site and its H. r²SCAN and LAK are meta-GGAs, and HSE06 is a screened hybrid. A shift is a core electron's binding energy, as XPS sees it, less its element's mean in the perfect cell. An initial-state shift has no hole, and is that of the depth of r²SCAN's 1s level, for the metals too. A shift with the hole comes from the cost in total energy of taking an electron from one atom's O 1s, In 3d, Ga 2p or Zn 2p shell and out of the cell, while the valence electrons relax, without spin, and the atoms and the other core electrons are held. That cost less the 1s level's depth is set against its mean over eight O, or two atoms of that metal, drawn at random from the perfect cell, and the difference is added to the initial-state shift. A defect's cell is aligned with the perfect one on the levels of the half of the atoms that lie furthest from the defect. The atoms described are any hydroxyl's O, the nearest metal to any H on metal and, where electrons are trapped, the nearby metal or pair of metals whose spheres gain most s electrons in r²SCAN. Beside an H, those must also match the metals that hold the electrons in our DFT code. If that leaves no O or no metal, the most changed one is added, which is that within 4 Å whose 1s level the defect moves most, up or down. In, Ga and Zn count as bonded to O within 2.65, 2.35 and 2.5 Å, and to H within 2.45, 2.2 and 2.25, and H to O within 1.3.", "film's_making": "The film is modelled by 8 cubic, periodic and stoichiometric cells of 168 atoms, with no surface and no hydrogen of their own. A learned potential cooled each from a melt, at 3 K/ps from 1,900 to 700 K, at no pressure. r²SCAN relaxed the cells to zero pressure, though a cube keeps a shear stress of about 1 GPa, and aged them: it put a vacancy (neutral, and +2) or a proton at each O, or a hydride beside each metal atom, relaxed, undid that and relaxed again, and kept any form that was over 0.04 eV lower with no O–O or metal–metal bond. A wider search can still find lower ones. A sputtered or ALD film isn't made so, and its structure may differ.", "known_errors": "An initial-state shift can have the wrong sign beside a defect: in our first 450 or so defects, r²SCAN's hole added 0.4 to 1.0 eV at a hydroxyl, and took 0.3 to 1.0 eV from a metal with trapped electrons, 0.2 ± 0.1 from a hydride's metal and 0.1 ± 0.2 from an O beside a vacancy. Beside a charged defect that was alone, with no free carriers, the shifts would be roughly 0.2 eV higher for each positive charge and lower for each negative one, which can be 100% of them, and that isn't added. The few drawn atoms leave the zero of the shifts with a hole unsure by about 0.04 eV, or 8% of a shift of 0.5 eV. In five defects' cells, a cutoff of 600 eV or four k-points moved r²SCAN's shifts by at most 0.01 eV, or 2% of their mean size. Between gases, such shifts were within about 5% of those of PySCF with all electrons, though each metal had only two or three gases. No larger cell was tried, and no second code has repeated a film.", "lab_check": "Against hydroxyls' measured O 1s shifts in eight crystalline hydroxides and oxyhydroxides, r²SCAN's were 14% (0.16 eV) off on average, mostly too small, which passes our bar of 25%. LAK's and HSE06's were 12% off. In amorphous InGaZnO₄, ZnGa₂O₄ and ZnAl₂O₄, seven separations of O 1s from a metal's line, less the same in that metal's own oxide, were 92% (0.23 eV) off in r²SCAN, which misses that bar, though the sources themselves scatter by 0.1 to 0.3 eV. The shifts of metal–metal bonds in GaSe and InSe had the right sign and were 33% too small, but are too few for a test. No shift at a vacancy or a hydride was checked.", "series": "XPS shifts: single H atoms in oxygen vacancies in amorphous InGaZnO₄ (cooled at 3 K/ps)", "cell": {"name": "cell 4, site 151, from a later search", "atoms_with_no_defect": "In24 Ga24 Zn24 O96", "side_Å": 12.76, "film's_density_g/cm³": 5.88}, "charge": "−1", "hydrogen_is": "H on metal", "metals_about_the_vacant_site_in_the_perfect_film": "Ga2Zn", "atoms_within_4_Å_of_the_defect_or_described_below,_by_their_numbers_in_this_cell,_xyz_in_Å": "the vacant site: -0.27 2.19 -0.27; H 167: 0.00 0.00 0.00; Ga 45: 0.70 2.36 -1.52; Ga 41: -0.61 3.67 0.23; Zn 60: -0.03 0.87 1.37; In 22: -0.85 -1.88 0.49; O 159: -1.63 -1.10 -1.52; Zn 58: 2.29 -0.56 0.88; O 129: -0.46 -0.77 2.48; O 111: 0.50 3.79 1.73; O 103: 0.86 0.79 -2.48; O 142: 1.33 -2.27 0.84; O 118: 1.97 1.28 1.51; O 139: -2.42 2.14 -2.10; O 80: -2.47 3.86 0.64; O 76: -1.26 1.83 2.58; Ga 27: -2.69 0.47 -1.36; O 90: 0.28 3.64 -2.90; O 117: -2.97 0.71 0.48; O 154: 2.68 2.71 -1.30; O 163: -0.24 5.47 -0.22; In 6: -0.32 -0.91 -3.28; Zn 64: -3.07 2.27 1.72; O 77: 3.38 -0.51 -0.69; Zn 63: 3.07 2.70 0.71; Zn 57: -1.29 2.59 -3.72; Ga 26: -0.10 3.15 3.29; O 110: 1.14 -2.37 -2.65; In 8: -3.34 3.97 -1.45; Ga 28: 0.02 5.47 -2.07; O 91: -2.82 -2.17 1.24; Zn 59: 2.80 -2.06 -1.63; Zn 48: 1.39 5.44 1.06; In 2: 0.99 -2.29 2.99; O 158: -0.79 -3.76 -0.64; O 141: -1.85 5.12 -2.42", "about_this_form": ["Its H is bonded as at charge +1, and metals nearby trap the two further electrons. Except in Ga-rich films with no In, such forms nearly always lie over their site's form at +1 in HSE06, even with the Fermi level at the conduction edge."], "atoms": [{"line": "O 1s of atom 129", "is": "the most changed O within 4 Å", "neighbours_(and_how_many_O_each_metal_has)": "Zn at 2.03 Å (3 O), In at 2.15 Å (6 O), In at 2.16 Å (6 O), In at 2.31 Å (6 O)", "from_the_defect_Å": 2.64, "in_the_perfect_film": "Zn at 1.97 Å (4 O), In at 2.23 Å (6 O), In at 2.26 Å (6 O), In at 2.27 Å (6 O)", "moved_from_there_Å": 0.31, "initial-state_shift_in_r²SCAN_eV": -0.42, "of_which_the_change_from_the_perfect_film_eV": -0.58, "shift_with_the_hole_eV": {"r²SCAN": -0.69, "LAK": -0.7, "HSE06": -0.71}}, {"line": "Zn 2p of atom 60", "is": "the nearest metal to an H on metal", "neighbours": "O at 1.97, 2.03 and 2.05 Å; H at 1.62 Å; nearest metal Zn at 2.77 Å", "from_the_defect_Å": 1.62, "in_the_perfect_film": "O at 1.97, 1.97, 2.02 and 2.02 Å; nearest metal Ga at 2.92 Å", "moved_from_there_Å": 0.23, "initial-state_shift_in_r²SCAN_eV": 0.72, "of_which_the_change_from_the_perfect_film_eV": 0.34, "shift_with_the_hole_eV": {"r²SCAN": 0.18, "LAK": 0.13, "HSE06": 0.14}}, {"line": "Ga 2p of atom 45", "is": "a metal with a share of the trapped electrons", "neighbours": "O at 1.85, 1.93 and 2.03 Å; nearest metal Ga at 2.54 Å", "from_the_defect_Å": 1.59, "in_the_perfect_film": "O at 1.80, 1.84, 1.87 and 1.93 Å; nearest metal Zn at 3.01 Å", "moved_from_there_Å": 0.32, "s_electrons_gained_in_r²SCAN": 0.09, "initial-state_shift_in_r²SCAN_eV": 0.26, "of_which_the_change_from_the_perfect_film_eV": 0.09, "shift_with_the_hole_eV": {"r²SCAN": -0.18, "LAK": -0.2, "HSE06": -0.2}}, {"line": "Ga 2p of atom 41", "is": "a metal with a share of the trapped electrons", "neighbours": "O at 1.87, 1.90 and 1.91 Å; nearest metal Ga at 2.54 Å", "from_the_defect_Å": 1.59, "in_the_perfect_film": "O at 1.84, 1.85, 1.85 and 1.87 Å; nearest metal Zn at 2.81 Å", "moved_from_there_Å": 0.36, "s_electrons_gained_in_r²SCAN": 0.07, "initial-state_shift_in_r²SCAN_eV": 0.13, "of_which_the_change_from_the_perfect_film_eV": -0.03, "shift_with_the_hole_eV": {"r²SCAN": -0.29, "LAK": -0.33, "HSE06": -0.33}}], "other_atoms_within_4_Å": {"columns": "the atom (and its neighbours), its distance from the defect in Å, its initial-state shift in r²SCAN, and the change in that from the perfect film, in eV", "rows": ["In 22 (6 O and 1 H, was 6 O) 2.11 0.40 0.16", "O 159 (In3Ga, was In2Ga) 2.48 0.10 0.04", "Zn 58 (4 O) 2.52 0.19 -0.12", "O 111 (Ga2Zn) 2.67 -0.37 -0.18", "O 103 (InGaZn) 2.74 -0.42 -0.06", "O 142 (In3Zn) 2.76 -0.03 -0.16", "O 118 (GaZn3) 2.79 0.14 -0.16", "O 139 (InGaZn) 2.83 -0.32 0.00", "O 80 (In2GaZn) 2.91 0.32 -0.16", "O 76 (InGaZn2) 3.03 0.29 0.09", "Ga 27 (4 O) 3.06 0.14 0.13", "O 90 (Ga2Zn2) 3.06 0.06 -0.33", "O 117 (Ga2Zn) 3.09 0.06 0.04", "O 154 (Ga2Zn2) 3.17 0.67 -0.26", "O 163 (InGa2Zn) 3.28 -0.39 -0.38", "In 6 (6 O) 3.42 -0.17 -0.01", "Zn 64 (4 O) 3.44 0.11 -0.02", "O 77 (InZn3) 3.49 0.37 -0.01", "Zn 63 (4 O) 3.51 -0.09 -0.08", "Zn 57 (4 O) 3.62 -0.21 -0.06", "Ga 26 (4 O) 3.69 -0.09 -0.02", "O 110 (In2Zn2) 3.73 -0.19 0.01", "In 8 (6 O) 3.75 -0.29 -0.04", "Ga 28 (5 O) 3.75 -0.37 -0.32", "O 91 (In2Ga) 3.76 -0.21 -0.01", "Zn 59 (4 O) 3.84 0.07 -0.01", "Zn 48 (4 O) 3.88 -0.56 -0.19", "In 2 (6 O) 3.89 -0.15 -0.29", "O 158 (In3Zn) 3.89 0.29 -0.15", "O 141 (In2Ga) 3.96 -0.82 -0.17"]}, "initial-state_shifts_in_r²SCAN_of_the_cell's_95_O": {"mean_change_from_the_perfect_film_of_the_18_within_4_Å_eV": -0.13, "greatest_eV": {"here": 0.81, "at_the_same_sites_in_the_perfect_film": 0.93}, "number_over_+0.8_eV": {"here": 1, "at_the_same_sites_in_the_perfect_film": 2}}, "rough_addition_to_the_shifts_beside_the_defect_if_it_were_alone,_with_no_background_or_free_carriers,_as_a_point_charge_in_the_film's_calculated_static_permittivity_eV": -0.21, "mean_seconds_for_one_hole_on_16_vCPUs,_with_the_last_two_starting_from_r²SCAN's_orbitals": {"the start in PBEsol": 296, "r²SCAN": 472, "LAK": 496, "HSE06": 3124}, "run_times": ["r²SCAN ground state, with core levels and field gradients, in VASP, 2 runs (168 atoms): 733 to 926 s each on 16 vCPUs (AMD EPYC, Intel Xeon).", "single points with a core hole in r²SCAN, then LAK, then HSE06, in VASP, 4 runs (168 atoms): 3,464 to 5,330 s each on 16 vCPUs (AMD EPYC, Intel Xeon).", "LAK ground state, with core levels and field gradients, in VASP (168 atoms): 2,421 s on 16 vCPUs (Intel Xeon).", "HSE06 ground state, with core levels and field gradients, in VASP (168 atoms): 3,080 s on 16 vCPUs (Intel Xeon)."]}